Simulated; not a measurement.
{"formula": "SrMn3P2", "space_group": "C2/m", "property": "band gap", "method": {"name": "HSE06, without phonons or spin–orbit coupling", "program": "dft", "known_error": "In our tests HSE06 closed several narrow gaps, of up to 0.3 eV, and an optical one of 0.75 eV. A zero can also be false where the real crystal has a lower symmetry."}, "notes": ["The run keeps the crystal's symmetry, so it could miss a gap that needs orbitals or charges to order.", "The remaining notes are on the crystal's structure and ground state.", "r²SCAN can give a metal moments that are too large, or that the real one lacks, and can choose the wrong order.", "r²SCAN's large moments on Mn made several metals' volumes over 5% too large in our tests."], "structure": {"cell": {"a": 15.38, "b": 3.851, "c": 8.391, "beta": 117.41}, "sites": [["Sr", "4i", 0.1367, 0, 0.0765], ["Mn", "4i", 0.0415, 0, 0.394], ["Mn", "4i", 0.3175, 0, 0.5443], ["Mn", "4i", 0.4057, 0, 0.3406], ["P", "4i", 0.2004, 0, 0.6629], ["P", "4i", 0.4821, 0, 0.7846]], "relaxed_in": "r²SCAN", "starting_structure": "a calculated one from the Alexandria database"}, "values": {"band_gap_eV": 0.0}, "ground_state": {"method": "r²SCAN", "program": "dft", "energy_above_hull_meV_per_atom": 127, "band_gap_eV": 0.0, "magnetic_order": "antiferromagnetic"}, "run_times": {"this_property": ["HSE06 single point with band energies (24 atoms, 42 k-points, bands at 12 k-points, spin-polarised): 2.5 min on 32 vCPUs (AMD EPYC).", "HSE06 single point (24 atoms, 42 k-points, spin-polarised): 1.8 min on 32 vCPUs (AMD EPYC).", "Together these used 2.3 vCPU-hours."]}}